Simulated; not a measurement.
{"formula": "C20H30N8O8", "space_group": "P-1", "property": "effective masses", "method": {"name": "r²SCAN+rVV10 without spin–orbit coupling or phonons, as the bare bands' conductivity masses, averaged over each edge's carriers at 300 K", "program": "The DFT code and BoltzTraP2 26.3.1", "known_error": "We have no test on crystals of molecules or on bands as narrow as its electrons', whose masses depend strongly on the functional, and whose real carriers often hop as small polarons."}, "notes": ["A carrier's mass is the harmonic mean over directions.", "The distance to the next band is the least at one k-point, among the states within 0.1 eV of the edge.", "A density-of-states mass gives the effective density of states at 300 K, and can lie under the conductivity mass where a band isn't parabolic.", "Values are capped at 50 mₑ. A heavier mass is only rough, and the interpolation's noise can make it far too light.", "Coordinates of k are in the reciprocal axes of the conventional cell.", "The remaining notes are on the crystal's structure and ground state.", "In a crystal of molecules, the gap in r²SCAN+rVV10 was typically 35 to 45% narrower than by G₀W₀ in our tests."], "structure": {"cell": {"a": 6.671, "b": 8.756, "c": 10.838, "alpha": 78.56, "beta": 91.17, "gamma": 72.53}, "sites": [["C", "2i", 0.0077, 0.4731, 0.3277], ["C", "2i", 0.0717, 0.5539, 0.9978], ["C", "2i", 0.0692, 0.1983, 0.4534], ["C", "2i", 0.1379, 0.1577, 0.059], ["C", "2i", 0.2437, 0.013, 0.0076], ["C", "2i", 0.2578, 0.5784, 0.5354], ["C", "2i", 0.2663, 0.0006, 0.8836], ["C", "2i", 0.3466, 0.8133, 0.2215], ["C", "2i", 0.3743, 0.8349, 0.887], ["C", "2i", 0.4166, 0.7499, 0.0123], ["H", "2i", -0.0166, 0.1207, 0.4249], ["H", "2i", 0.0563, 0.2963, 0.8762], ["H", "2i", 0.1016, 0.1677, 0.5561], ["H", "2i", 0.1241, 0.5783, 0.9032], ["H", "2i", 0.1624, 0.4162, 0.2955], ["H", "2i", 0.2098, 0.4903, 0.0649], ["H", "2i", 0.1869, 0.8396, 0.2511], ["H", "2i", 0.2172, 0.1764, 0.4092], ["H", "2i", 0.2131, 0.0974, 0.8002], ["H", "2i", 0.2357, 0.6191, 0.4328], ["H", "2i", 0.3192, 0.4452, 0.5608], ["H", "2i", 0.368, 0.6316, 0.573], ["H", "2i", 0.4277, 0.8831, 0.2645], ["H", "2i", 0.4308, 0.6827, 0.2493], ["H", "2i", 0.4934, 0.6221, 0.0535], ["O", "2i", 0.0929, 0.3799, 0.7124], ["O", "2i", 0.1397, 0.1544, 0.1734], ["O", "2i", 0.3992, 0.8568, 0.676], ["O", "2i", 0.5027, 0.6136, 0.7985], ["N", "2i", 0.0559, 0.6307, 0.5871], ["N", "2i", 0.0356, 0.2919, 0.9699], ["N", "2i", 0.3383, 0.8587, 0.0843], ["N", "2i", 0.4282, 0.7653, 0.7813]], "relaxed_in": "r²SCAN+rVV10", "starting_structure": "a measured one from the Crystallography Open Database"}, "values": {"electron_mass_mₑ": 22, "electron_masses_by_direction_mₑ": {"at 18° from the normal to the ac plane": 8.5, "at 13° from a": "over 50", "normal to the ab plane": "over 50"}, "electron_density_of_states_mass_mₑ": 13, "effective_density_of_conduction_states_at_300_K_per_cm3": 1.1e+21, "conduction_bottom_at": "zone-boundary point k = (0, 0, 0.5)", "distance_to_the_next_conduction_band_eV": 0.0, "hole_mass_mₑ": 2.8, "hole_masses_by_direction_mₑ": {"along [1−10]": 1.2, "at 15° from [110]": 3.9, "normal to the ab plane": "over 50"}, "hole_density_of_states_mass_mₑ": 4.2, "effective_density_of_valence_states_at_300_K_per_cm3": 2.2e+20, "valence_top_at": "zone-boundary point k = (0, 0.5, 0.5)", "distance_to_the_next_valence_band_eV": 0.38}, "ground_state": {"method": "r²SCAN+rVV10", "program": "dft", "energy_above_hull_meV_per_atom": 277, "magnetic_order": "none"}, "notes_on_the_results": {"notes": ["Electrons, whose edge lies at the zone-boundary point k = (0, 0, 0.5): 8.53 mₑ at 18° from the normal to the ac plane, 54 at 13° from a and 330 normal to the ab plane, with a harmonic mean of 21.6. Their density-of-states mass, with all bands and valleys, is 12.8 mₑ. At the edge's own wavevector, the next band lies 0.16 eV higher. Among the states within 0.1 eV of the edge, that vertical distance falls to zero.", "Holes, whose edge lies at the zone-boundary point k = (0, 0.5, 0.5): 1.20 mₑ along [1−10], 3.87 at 15° from [110] and 6400 normal to the ab plane, with a harmonic mean of 2.75. Their density-of-states mass, with all bands and valleys, is 4.25 mₑ. At the edge's own wavevector, the next band lies 0.54 eV lower. Among the states within 0.1 eV of the edge, that vertical distance falls to about 0.38 eV.", "The remaining notes are on the crystal's structure and ground state.", "Its volume ends 7% smaller than in the measured structure from which it began. The calculation leaves out thermal and zero-point expansion."]}, "run_times": {"this_property": ["r²SCAN+rVV10 single point with band energies, 6 runs (66 atoms, 24 k-points): from 12 s (bands at 1 k-point) to 77 s (bands at 320 k-points) on 16 vCPUs (Intel Xeon), summing to 4.7 min.", "BoltzTraP2, band interpolation and Boltzmann transport (66 atoms, 5 bands, 579 irreducible k-points): 7 s on 4 vCPUs (AMD EPYC).", "Together these used 76 vCPU-minutes."]}}